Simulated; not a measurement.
{"formula": "SiC", "space_group": "P3m1", "property": "point defect", "of": {"defect": "Si vacancy", "site": ["Si", "1b", "1/3", "2/3", 0.1001]}, "method": {"name": "r²SCAN supercell at one k-point, searched from several starting structures in PBEsol, corrected for its size, and set against HSE06's band edges", "program": "VASP 6.6.1, with our DFT code for the band edges and the permittivity, and pydefect 0.10.1 for the correction", "known_error": "This sort of defect wasn't checked systematically, but donors' levels deeper than 0.1 eV were 0.4 eV from measured ones on average, and anion vacancies' 0.6 eV; formation energies were 0.5 eV off for Schottky and Frenkel pairs, nearly all in halides, and a like calculation of neutral oxygen vacancies was 0.8 eV off."}, "notes": ["At a charge of −2 or above, the vacancy's holes can bond the anions around it in many ways. So further starting structures brought those anions together, or moved one towards the empty site. The most promising new structures, if any, were also relaxed in r²SCAN, and count where it finds them clearly lower. A still lower one isn't ruled out.", "The remaining notes are on the crystal's structure and ground state.", "The gap in r²SCAN is typically 20 to 30% too narrow, by our tests."], "caution": "Some of these results are doubtful; see the notes after them.", "values": {"host_band_gap_eV": 2.9, "stable_charges": null, "transition_levels": [{"charges": "+2/+1", "above_valence_band_eV": 1.31, "below_conduction_band_eV": 1.59}, {"charges": "+1/0", "above_valence_band_eV": null, "below_conduction_band_eV": null}, {"charges": "0/-1", "above_valence_band_eV": null, "below_conduction_band_eV": null}, {"charges": "-1/-2", "above_valence_band_eV": 2.49, "below_conduction_band_eV": 0.41}], "formation_energy_with_fermi_level_at_valence_band_top_eV": {"+2": 3.03, "+1": 4.34, "0": null, "-1": 8.16, "-2": 10.64, "-3": 13.63, "-4": 16.86}, "formation_energy_with_fermi_level_in_mid_gap_eV": null, "growth_for_these_energies": {"favours_the_defect": "most", "chemical_potentials_from_elements_at_0_K_eV": {"Si": -0.6}, "in_equilibrium_with": ["elemental C"]}, "opposite_growth": {"chemical_potentials_from_elements_at_0_K_eV": {"Si": 0.0}, "in_equilibrium_with": ["elemental Si"], "adds_to_formation_energy_eV": 0.6}, "unpaired_electrons": {"+2": 0, "+1": 1, "0": 0, "-1": 3, "-2": 2}, "capture_of_a_carrier": {"charge_before": 2, "captures": "electron", "zero_phonon_line_eV": 1.59, "relaxation_energy_eV": 0.34, "mean_phonon_energy_meV": 96, "huang_rhys_factor": 3.5, "classical_barrier_to_nonradiative_capture_eV": 1.14, "emission_peak_if_radiative_eV": 1.25, "emission_width_at_300_K_eV": 0.44}}, "structure": {"cell": {"a": 3.078, "c": 25.182}, "sites": [["Si", "1a", 0, 0, 0], ["Si", "1a", 0, 0, 0.2001], ["Si", "1a", 0, 0, 0.4001], ["Si", "1a", 0, 0, 0.6002], ["Si", "1b", "1/3", "2/3", 0.1001], ["Si", "1b", "1/3", "2/3", 0.5002], ["Si", "1b", "1/3", "2/3", 0.8001], ["Si", "1c", "2/3", "1/3", 0.3001], ["Si", "1c", "2/3", "1/3", 0.7], ["Si", "1c", "2/3", "1/3", 0.9001], ["C", "1a", 0, 0, 0.075], ["C", "1a", 0, 0, 0.275], ["C", "1a", 0, 0, 0.4751], ["C", "1a", 0, 0, 0.6752], ["C", "1b", "1/3", "2/3", 0.1753], ["C", "1b", "1/3", "2/3", 0.5754], ["C", "1b", "1/3", "2/3", 0.8753], ["C", "1c", "2/3", "1/3", 0.3753], ["C", "1c", "2/3", "1/3", 0.775], ["C", "1c", "2/3", "1/3", 0.9751]], "relaxed_in": "r²SCAN", "starting_structure": "a measured one from the Crystallography Open Database"}, "ground_state": {"method": "r²SCAN", "program": "our DFT code", "energy_above_hull_meV_per_atom": 0, "magnetic_order": "none"}, "notes_on_the_results": {"notes": ["Charges from +2 to −4 were calculated, in a supercell of 180 atoms whose images lie 9.2 Å apart. There, at one mean-value k-point, away from Γ, VASP relaxed 48 defect structures with PBEsol, and then, with r²SCAN, the best at each charge that the defect held. A relaxation stops, often at its first step in the second functional, once it is predicted to gain under 4 meV more in the first or 8 meV in the second, and that gain is counted. One that runs out of steps may have up to 50 meV left. The size correction (after Kumagai and Oba) uses a static permittivity of 9.8 to 10.3 by axis. Of three sites it is on the one that is lowest at a charge of −4, by 0.27 and 0.28 eV in PBEsol. Its other charges were started only there, and on another site its levels may differ. Of the ten sites that Si has, only three were calculated.", "Aligned by the mean electrostatic potential, HSE06's valence-band top lies 0.49 eV below r²SCAN's, and its conduction-band bottom 0.03 eV above r²SCAN's, whose gap is 2.38 eV with the supercell's settings. Unless it is said below, a deep level stays put while those edges move, so its depth changes by that edge's shift.", "At a charge of −2, with two unpaired electrons and 72% of the atoms' spin on three C, its 4 nearest C (at first 1.89 Å away) move about 0.15 Å outwards. At a charge of −1, with three unpaired electrons and 75% of the atoms' spin on four C, its 4 nearest C (at first 1.89 Å away) move about 0.15 Å outwards. At a charge of +1, with one unpaired electron and 60% of the atoms' spin on one C, one C atom nearby moves 2.4 Å, into the empty site, and then has 3 C at 1.57 Å. At a charge of +2, one C atom nearby moves 2.4 Å, into the empty site, and then has 3 C at 1.53 Å.", "At a charge of 0 it or the atoms near it can rearrange, but the best such structure that was found misses being stable by 0.54 eV where it comes nearest: one C atom nearby moves 2.3 Å, into the empty site, and then has 3 C at 1.55 Å.", "At a charge of +2 the defect can capture an electron from the conduction-band bottom, which frees 1.59 eV. The atoms then move, by 0.8 amu^½ Å in mass-weighted distance, and give 0.34 eV to phonons, so the emission peaks at 1.25 eV. Of that relaxation, 0.03 eV is the correction for the cell's size, mostly for the ions' polarisation beyond it. The motion and its forces are only those within the cell. By the forces that set off that motion, the phonons' mean energy is 96 meV, and so the Huang–Rhys factor is 3.5. That makes the band 0.43 eV wide at half its height in the cold, and 0.44 eV at 300 K. The two states' parabolas cross 1.1 eV up, which is the classical barrier to capture without light. Any error in HSE06's gap passes into these energies. Stiff modes rule the phonons' mean energy, so the Huang–Rhys factor is a lower bound. In our tests in GaN, this method's emission peaks were 0.15 to 0.9 eV too low.", "The closed shell at a charge of 0 came out unstable beside a stable open one, from whose structure it wasn't started. So a lower form or spin of it may have been missed, and its energy and levels aren't settled. That charge may be the lowest in mid-gap, so the energy there isn't settled.", "These numbers aren't settled, and are only for information. The charges that came out stable are +2, +1, −1 and −2. With the Fermi level at the valence-band top, the formation energy came out at 6.79 eV at a charge of 0. Counted from the valence-band top, the runs put the level (+1/−1) at 1.91 eV. In mid-gap the formation energy came out at 5.80 eV.", "Each charge's spin was chosen at a k-point that splits degenerate levels, and in PBEsol unless another came close there, so a higher one may be the true one. At a charge of +1 and +2 it has in effect become C on Si's site beside a vacancy of C. No barrier to that change was calculated, so a plain vacancy may persist, with other levels. Only the nearest neighbours are listed, so longer bonds may be left out. HSE06 often makes so wide a gap too narrow, by a few tenths of an eV or, in the widest, by over 2 eV, so levels may lie further from one edge or both than is given, and one just inside the true gap may be missed. The edges' error also passes into the formation energies of charged states, and of those with a shallow or localised carrier.", "The remaining notes are on the crystal's structure and ground state.", "Another structure of this formula is level with the crystal within the error of its estimate. The estimate rests on a stored DFT result in VASP's r²SCAN, shifted by a fit to the scale of our DFT code's r²SCAN. Only the shift depends on a structure that a learned potential relaxed."]}, "run_times": {"this_property": ["Our DFT code, r²SCAN single point (20 atoms, 64 k-points): 9 s on 4 vCPUs (AMD EPYC 7R13).", "Our DFT code, HSE06 single point (20 atoms, 64 k-points): 28 s on 16 vCPUs (AMD EPYC).", "Our DFT code, r²SCAN single point with band energies (20 atoms, 144 k-points, bands at 4 k-points): 10 s on 4 vCPUs (Intel Xeon 6975P-C).", "Our DFT code, r²SCAN DFPT Γ-point phonons, permittivity and Born charges with their ground state (20 atoms, 64 k-points, further k-points of its own for the field's response): 5 s on one H100 GPU.", "pydefect, finite-size charge corrections, 48 runs: 3 to 5 s each on 4 vCPUs, summing to 3.4 min.", "Its runs, timed or not, include those on the perfect crystal, and any on an element, but not those behind its hull of competing phases."]}}